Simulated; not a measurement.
{"formula": "BaSn2O3", "space_group": "Pnna", "property": "Mössbauer parameters", "of": {"nucleus": "119Sn"}, "method": {"name": "r²SCAN", "program": "dft", "known_error": "In our tests its isomer shifts missed 27 measured ones by 0.12 mm/s on average, and its splittings were typically a quarter off, and too large for tin(II)."}, "notes": ["The parameters are for atoms at rest. Velocities are for the γ ray of 23.87 keV. The splitting has the sign of eQVzz, for the excited level's tabulated quadrupole moment Q of −132 mb (Stone, IAEA, INDC(NDS)-0833, 2021).", "The isomer shift is against CaSnO₃ or SnO₂, from the density at the nucleus by a straight line that is fitted to the measured shifts of 27 sites. How well it ranks similar crystals hasn't been tested.", "Spin–orbit coupling is left out, which can move the gradients at and beside Sn. In our tests it moved some heavy elements' by next to nothing, and Bi's in Bi₂Se₃ by over half.", "The remaining notes are on the crystal's structure and ground state.", "The gap in r²SCAN is typically 20 to 30% too narrow, by our tests."], "caution": "The crystal's structure or ground state is in some doubt; see the notes after the results.", "structure": {"cell": {"a": 11.06, "b": 8.102, "c": 5.609}, "sites": [["Ba", "4d", 0.2363, 0.25, 0.25], ["Sn", "8e", 0.0738, 0.0062, 0.744], ["O", "4d", 0.6259, 0.25, 0.25], ["O", "8e", 0.1045, 0.5218, 0.1219]], "relaxed_in": "r²SCAN", "starting_structure": "a calculated one from the Open Quantum Materials Database"}, "values": {"sites": {"Sn": {"isomer_shift_mm_per_s": 2.25, "quadrupole_splitting_mm_per_s": 2.17, "Vzz_1e21_V_per_m2": -25.5, "asymmetry": 0.4, "Vzz_axis": "at 66° to its shortest bond (to O)"}}}, "ground_state": {"method": "r²SCAN", "program": "dft", "energy_above_hull_meV_per_atom": 101, "magnetic_order": "none"}, "notes_on_the_results": {"notes": ["By Löwdin's projections, Sn's valence shell holds 1.43 s and 1.68 p electrons, of which the p orbital along the axis of Vzz holds 0.76 electrons, and the two across it 0.46 each on average. These counts move charge from anions to cations, so they compare only between sites with like neighbours, and to about 0.03 electron. In our tests such counts followed large changes of a gradient, but not always those of about 10%. In a few test crystals an s electron was worth about +3.6 mm/s of shift, and a p electron −0.4.", "The remaining notes are on the crystal's structure and ground state.", "Another structure of this formula, one from OQMD in space group C2/c, lies 17 meV per atom below the crystal."]}, "run_times": {"this_property": ["r²SCAN single point with electric field gradients (24 atoms, 90 k-points): 14 s on 16 vCPUs (AMD EPYC).", "r²SCAN single point (24 atoms, 90 k-points): 21 s on 16 vCPUs (AMD EPYC).", "Together these used 9.3 vCPU-minutes."]}}